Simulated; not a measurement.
{"formula": "CsRbAu2Se2", "space_group": "Amm2", "property": "relaxed structure and formation energy", "method": {"name": "r²SCAN+rVV10", "program": "our DFT code"}, "notes": ["A learned potential took the relaxation's first steps, and DFT finished it. No distortion of lower symmetry was looked for, except any that an order of spins or orbitals brings, so the crystal may be unstable against one.", "The values with spin–orbit coupling rest on a further run, with no atom moved. All the others leave it out. In our tests on six compounds, our DFT code and VASP differed by 0.01 eV per atom on average in the coupling's effect on the formation energy.", "The hull is built from a list of measured and predicted phases of these elements, in the same method. Most of those were relaxed by a learned potential and then loosely by DFT, which in a few left the potential's cell as it was.", "In our tests the cohesive energies of 22 transition metals missed by 0.4 eV per atom on average, and a compound carries its elements' errors in proportion.", "A label such as Se1 counts that element's sites, in the structure's order.", "The formation energy is relative to bcc Cs, bcc Rb, fcc Au and trigonal Se.", "Our list of phases has no other structure of this formula, so none was compared.", "The gap in r²SCAN+rVV10 is typically 20 to 30% too narrow, by our tests."], "structure": {"cell": {"a": 6.739, "b": 6.921, "c": 8.54}, "sites": [["Cs", "2a", 0, 0, 0], ["Rb", "2b", 0.5, 0, 0.2608], ["Au", "4c", 0.2492, 0, 0.6236], ["Se", "2a", 0, 0, 0.4171], ["Se", "2b", 0.5, 0, 0.8285]], "relaxed_in": "r²SCAN+rVV10", "before_relaxation": {"source": "a calculated one from the Open Quantum Materials Database", "space_group": "Amm2", "cell": {"a": 7.039, "b": 7.075, "c": 8.62}, "sites": [["Cs", "2a", 0, 0, 0], ["Rb", "2b", 0.5, 0, 0.263], ["Au", "4c", 0.2506, 0, 0.6265], ["Se", "2a", 0, 0, 0.4269], ["Se", "2b", 0.5, 0, 0.8263]]}}, "values": {"formation_energy_eV_per_atom": -0.831, "energy_above_hull_meV_per_atom": 6, "cohesive_energy_eV_per_atom": 3.27, "band_gap_eV": 2.02, "gap_is_direct": false, "least_direct_gap_eV": 2.34, "density_g_per_cm3": 6.42, "volume_Å3_per_atom": 33.19, "magnetic_order": "none", "formation_energy_with_spin_orbit_eV_per_atom": -0.815, "band_gap_with_spin_orbit_eV": 1.92, "least_direct_gap_with_spin_orbit_eV": 2.23, "dimensions_of_bonding": 3, "is_polar": true, "nearest_neighbours_Å": {"Au–Se": 2.43, "Rb–Se": 3.51, "Cs–Se": 3.53}, "neighbours": {"Cs": "5 Se (2 at 3.53, 1 at 3.56 and 2 at 3.67 Å) and 2 Au at 3.63 Å", "Rb": "5 Se (2 at 3.51, 2 at 3.62 and 1 at 3.69 Å) and 2 Au at 3.53 Å", "Au": "2 Se at 2.43 and 2.44 Å (180° apart)", "Se1": "2 Au at 2.44 Å (87° apart), 3 Cs (2 at 3.53 and 1 at 3.56 Å) and 2 Rb at 3.62 Å [distorted SeAu₂Cs₃Rb₂ pentagonal bipyramid]", "Se2": "2 Au at 2.43 Å (88° apart), 3 Rb (2 at 3.51 and 1 at 3.69 Å) and 2 Cs at 3.67 Å [distorted SeAu₂Rb₃Cs₂ pentagonal bipyramid]"}, "shortest_distances_of_other_pairs_Å": {"Au–Au": 3.36}, "lowest_mixture_of_other_formulas": [{"formula": "CsAuSe", "space_group": "Cmcm", "share_of_atoms": 0.5, "formation_energy_eV_per_atom": -0.857, "structure_is_from": "the Materials Project"}, {"formula": "RbAuSe", "space_group": "Cmcm", "share_of_atoms": 0.5, "formation_energy_eV_per_atom": -0.816, "structure_is_from": "the Materials Project"}], "energy_above_that_mixture_meV_per_atom": 6}, "notes_on_the_results": {"notes": ["No moments survive from a start with parallel spins.", "The band gap is indirect, from the zone-boundary point k = (0, 0, 1) to a point near k = (0, 0, 0.13). The least direct gap lies at a point near k = (0, 0, 0.13). Here k is in the reciprocal axes of the conventional cell."], "on_the_method": {"known_error": "On compounds with a large volume per atom in our tests, it missed measured formation enthalpies by 0.06 eV per atom and volumes by 1.7% on average. Its competing phases and elements may have used any of our builds. Put on one zero, their energies agreed within 0.13 meV per atom in nine of ten, but about one magnetic run in fifty ended in another state."}}, "run_times": {"relaxation_and_ground_state": ["The learned potential PET-MAD, first guess at the structure, which DFT may not use (6 atoms): 10 s on 4 vCPUs (Intel Xeon).", "Our DFT code, r²SCAN+rVV10 single point, 3 runs (6 atoms): from 8 s (32 k-points) to 15 s (192 k-points) on 4 vCPUs, summing to 33 s.", "Our DFT code, r²SCAN+rVV10 relaxation (6 atoms, 48 k-points, 6 steps): 16 s on 4 vCPUs (AMD EPYC).", "Our DFT code, r²SCAN+rVV10 single point with band energies, 2 runs (6 atoms, 60 k-points): 11 s (bands at 13 k-points) and 21 s (bands at 79 k-points) on 4 vCPUs.", "Our DFT code, r²SCAN+rVV10+SOC single point with band energies (6 atoms, 32 k-points, bands at 13 k-points): 19 s on 4 vCPUs (Intel Xeon).", "Together these used 7.3 vCPU-minutes."]}}